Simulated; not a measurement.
{"formula": "Rb3Ag2F6", "space_group": "I4/mmm", "property": "optical response and colour of a metal", "method": {"name": "r²SCAN", "program": "dft", "known_error": "In our tests on 21 metals, its reflectance near 633 nm missed the measured one by 4 percentage points in the median, but by 19 to 28 in copper, TiN and AuAl₂, and in an earlier test by 38 in VN."}, "notes": ["The spectrum is that of independent particles, without local fields or spin–orbit coupling. The free electrons' damping isn't calculated, but taken as 0.1 eV. The transitions between bands are smeared by 0.1 eV, and their lifetimes, which would smooth peaks and dips, are left out.", "A reflectance is a flat surface's at normal incidence, and the colour is that of its mirror reflection in daylight. They and ε are means over polarisations. The film is free-standing and has that mean ε, and the sunlight is AM1.5G. The sphere is far smaller than the wavelength, and a value for a range is a mean over photon energy. The dip is the lowest clear local minimum from 390 to 750 nm, and its place is only rough.", "The lowest plasmon is taken as the first energy at which ε₁ rises through zero with an ε₂ under 2, or under 5 if that zero is sharp. The strongest peak of energy loss can lie far higher."], "caution": "The crystal's structure or ground state is in some doubt; see the notes after the results.", "structure": {"cell": {"a": 4.345, "c": 22.293}, "sites": [["Rb", "2a", 0, 0, 0], ["Rb", "4e", 0, 0, 0.1838], ["Ag", "4e", 0, 0, 0.4091], ["F", "4e", 0, 0, 0.3046], ["F", "8g", 0, 0.5, 0.0821]], "relaxed_in": "r²SCAN", "starting_structure": "a calculated one from the Alexandria database"}, "values": {"unscreened_plasma_energy_of_free_electrons_eV": 2.06, "least_unscreened_plasma_energy_over_polarisations_eV": 0.01, "polarisation_of_plasmon_and_onset": "across c", "lowest_plasmon_eV": 1.65, "interband_onset_eV": 0.64, "width_of_clear_window_above_plasmon_eV": 2.62, "reflectance_percent": {"450 nm": 2, "550 nm": 3, "633 nm": 5, "650 nm": 6}, "permittivity_at_633_nm": {"ε1": 1.1, "ε2": 0.37}, "dip_in_reflectance": {"wavelength_nm": 520, "reflectance_percent": 2}, "interband_ε2": {"0.5 eV": 0.02, "0.75 eV": 2.2, "1 eV": 1.5, "1.25 eV": 0.32, "1.5 eV": 0.17, "2 eV": 0.3, "3 eV": 0.02, "5 eV": 0.31}, "colour_CIELAB": {"L*": 20, "a*": 10, "b*": 5, "C*": 11}, "sunlight_absorbed_by_an_opaque_piece_percent": 76, "daylight_through_a_10_nm_film_percent": 97, "width_of_hyperbolic_range_eV": 1.21, "absorption_of_a_small_sphere_in_water_um2_per_um3": {"400 to 700 nm": 2.5, "700 to 1350 nm": 21}, "mean_interband_ε2_from_800_to_2500_nm": 0.92}, "ground_state": {"method": "r²SCAN", "program": "dft", "energy_above_hull_meV_per_atom": 13, "magnetic_order": "none"}, "notes_on_the_results": {"notes": ["The free electrons' plasma energy is 2.06 eV (2.5 across c and 0.0 along c). The plasmon is given for light polarised across c, where the crystal conducts best. With the transitions between bands, the lowest plasmon lies at 1.65 eV, where that polarisation's ε₁ rises through zero and ε₂, with the free electrons' part, is 0.68. By axis, the lowest plasmons are: 1.65 eV across c and none under 8 eV along c.", "Up to 8 eV, the mean ε₂ of the transitions between bands has 5 peaks, of which the lowest in energy and the most prominent are 2.6 at 0.8 eV, 0.39 at 1.8 eV, 1.0 at 4.4 eV and 0.78 at 6.1 eV. For light polarised across c, the ε₂ of the transitions between bands first reaches 1 at 0.64 eV. It stays under 1 from the plasmon up to 4.27 eV, which is a clear window of 2.62 eV.", "Between 0.5 and 5 eV, a small sphere of it in water absorbs with its most prominent peak at 1.19 eV, where its cross-section for each volume is 71 μm² per μm³ and ε is −3.2 + 1.1i for the polarisation that absorbs most. The sphere's plasmon needs ε₁ near −3.5 and a small ε₂.", "From 0.3 eV, the lowest energy that is looked at, to 1.51 eV the crystal is hyperbolic: ε₁ is negative for one polarisation and positive for another, and in both larger in size than ε₂. The loss matters least at 0.52 eV, where ε is −18 + 4.4i across c and 2.5 + 0.00i along c. Its upper end is set by the negative ε₁, and just beyond it ε is −0.40 + 0.46i across c.", "The remaining notes are on the crystal's structure and ground state.", "By the formula's charges, there are holes on its Ag or its anions, which r²SCAN may spread too far. So the real crystal may have moments or a gap, as most other salts with such holes do in our calculations."]}, "run_times": {"this_property": ["r²SCAN single point with independent-particle optics (11 atoms, 288 k-points, 116 bands, k·p interpolation between the k-points): 73 s on 4 vCPUs (Intel Xeon 6975P-C)."]}}